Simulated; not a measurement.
{"formula": "EuB3O6", "space_group": "C2/c", "property": "electric field gradients and quadrupole couplings", "method": {"name": "r²SCAN", "program": "dft", "known_error": "In our tests on 74 crystals, none a known magnet or with a U, 83 quadrupole couplings lay typically 10% from the measured ones, but small ones can be far off, and in four salts with nearly degenerate d orbitals Fe's Mössbauer splittings were mostly 1.6 to 3 times too large."}, "notes": ["The gradients are for atoms at rest. Vzz is the tensor's principal value of largest size. A coupling is the size of eQVzz/h, for the isotope's tabulated quadrupole moment Q (Stone, IAEA, INDC(NDS)-0833, 2021). A site's number counts its element's sites in the structure's order.", "Spin–orbit coupling is left out, which can move the gradients at and beside Eu. In our tests it moved some heavy elements' by next to nothing, and Bi's in Bi₂Se₃ by over half.", "The gradients are those of the magnetic state, whose order, uneven filling of the orbitals or slight distortion can give a site a gradient or an asymmetry that the structure's symmetry forbids. Where it makes a site's atoms differ, the largest is given. An NQR line leaves out the hyperfine field of that order, which would split it.", "The remaining notes are on the crystal's structure and ground state.", "r²SCAN puts Eu's filled 4f levels too high, which narrows the gap of a compound of divalent Eu or closes it, and its volume can be 5% too small. It also binds trivalent Eu too weakly, by about 0.6 eV for each Eu atom beyond its usual error, in our test against measurement.", "Beside the open 4f shell of trivalent Ce, Eu or Yb, the gap in r²SCAN usually opens at the 4f levels, and was 4 to 8 times too narrow in our tests on five oxides.", "r²SCAN can choose the wrong magnetic order, or give one to a crystal that really has none."], "caution": "Some of these results are doubtful; see the notes after them.", "values": {"sites": {"Eu": {"Vzz_1e21_V_per_m2": null}, "B1": {"Vzz_1e21_V_per_m2": 0.117, "asymmetry": 0.33, "Vzz_axis": "at 56° to its shortest bond (to O)", "isotope": "11B", "quadrupole_coupling_size_MHz": 0.115, "highest_NQR_line_MHz": 0.058}, "B2": {"Vzz_1e21_V_per_m2": 2.84, "asymmetry": 0.35, "Vzz_axis": "at 87° to its shortest bond (to O)", "isotope": "11B", "quadrupole_coupling_size_MHz": 2.78, "highest_NQR_line_MHz": 1.42}, "O1": {"Vzz_1e21_V_per_m2": -9.6, "asymmetry": 0.98, "isotope": "17O", "quadrupole_coupling_size_MHz": 5.94, "highest_NQR_line_MHz": 1.58}, "O2": {"Vzz_1e21_V_per_m2": -8.89, "asymmetry": 0.97, "isotope": "17O", "quadrupole_coupling_size_MHz": 5.51, "highest_NQR_line_MHz": 1.46}, "O3": {"Vzz_1e21_V_per_m2": -4.48, "asymmetry": 0.77, "isotope": "17O", "quadrupole_coupling_size_MHz": 2.77, "highest_NQR_line_MHz": 0.761}}}, "structure": {"cell": {"a": 9.807, "b": 8.146, "c": 6.275, "beta": 126.86}, "sites": [["Eu", "4e", 0, 0.2147, 0.25], ["B", "4e", 0, 0.7717, 0.25], ["B", "8f", 0.2326, 0.4339, 0.0935], ["O", "8f", 0.1005, 0.323, 0.9946], ["O", "8f", 0.1027, 0.1219, 0.7062], ["O", "8f", 0.2146, 0.4102, 0.5159]], "relaxed_in": "r²SCAN", "starting_structure": "a measured one from the Crystallography Open Database"}, "ground_state": {"method": "r²SCAN", "program": "dft", "energy_above_hull_meV_per_atom": 19, "magnetic_order": "ferromagnetic", "kind_of_order_is_decided_in_this_method": false}, "notes_on_the_results": {"notes": ["In 10²¹ V/m², Vzz comes out as +12.7 (asymmetry 0.97) at Eu. That isn't given as a value, since the f shell isn't half full, and this calculation can't be relied on for which of its orbitals are filled.", "By Löwdin's projections, B1's p orbital along the axis of Vzz holds 0.59 electrons, and the two across it 0.58 each on average; B2's p orbital along the axis of Vzz holds 0.47 electrons, and the two across it 0.64 each on average. These counts move charge from anions to cations, so they compare only between sites with like neighbours, and to about 0.03 electron. In our tests an imbalance of under 0.2 electron followed the gradient poorly.", "Where the asymmetry is near 1, Vzz's sign and axis say little.", "The remaining notes are on the crystal's structure and ground state.", "Its Eu has a moment of about 6 μB, which marks it as trivalent, or nearly so. The real trivalent ion has no moment in its ground state, since its orbital moment, which is left out here, cancels its spin. r²SCAN also puts its one empty majority-spin 4f level at or just above the Fermi level, which closes any real gap or makes it far too narrow.", "The magnetic order is undecided, since the lowest states are too close to rank with confidence."]}, "run_times": {"this_property": ["r²SCAN single point with electric field gradients, 2 runs (20 atoms, spin-polarised): 1.7 min (448 k-points) and 2.0 min (10×10×10 k-mesh) on 16 vCPUs (AMD EPYC).", "r²SCAN single point (20 atoms, 448 k-points, spin-polarised): 62 s on 16 vCPUs (AMD EPYC).", "Together these used 75 vCPU-minutes."]}}